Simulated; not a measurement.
{"title": "Mn dissolved in NiSi₂", "series": ["Guests in NiSi₂, between the sites", "Guests in NiSi₂, on the Ni site", "Guests in NiSi₂, on the Si site", "Mn in silicides, between the sites", "Mn in silicides, on a metal's site", "Mn in silicides, on a non-metal's site"], "method": "Plane-wave PAW DFT in our DFT code, in a neutral periodic cell of the ideal crystal, of fixed size, at 0 K, with no zero-point energy or spin–orbit coupling. The learned potential PET-MAD-S 1.6 proposed starting structures, and gives none of the values. r²SCAN relaxed them with quicker settings: a 2×2×2 k-mesh, a smearing of 0.2 eV, coarser grids, larger cores for a host's late metals, and plane waves that fade out around 390 eV. r²SCAN's energies are single points at those structures, on a 5×5×5 mesh (interpolated from a coarser one) with that cutoff at 510 eV and a search for lower electronic and magnetic states, and are extrapolated from a smearing of 0.1 eV to none. PBEsol, RPBE and optB86b-vdW gave single points on the coarse mesh, with spin only where r²SCAN has moments and with those structures stretched to each one's own lattice, and take r²SCAN's correction for the mesh.", "definitions": "A solution energy is that of putting one guest atom in the crystal, and is positive where that costs energy. The guest comes from face-centred cubic Mn (not the measured α phase), begun antiferromagnetic, whose atoms' moments, in μB, are 3.7 in r²SCAN, 0.8 in PBEsol, 2.1 in RPBE and 1.3 in optB86b-vdW. A removed host atom goes to a reservoir at either of two limits. Each is where the host meets that pure element (face-centred cubic Ni; diamond-cubic Si) or, if that comes first, where the other element's vacancies cost nothing. Each method has its own limits, which are named as in r²SCAN. These are outer bounds, which ignore antisites, the host's other compounds and any that the guest would form. A relaxation volume is by how much the defect would swell a free crystal, from the cell's pressure. The strain energy is roughly what that swelling would take off the solution energy, and hasn't been taken off. A route's highest saddle includes the making of any vacancy, and so is its activation energy in equilibrium, along its easiest direction. Routes and sites that aren't listed aren't compared, and may be lower.", "known_errors": "These solution energies haven't been checked against measurements. Interstitials' barriers in compounds haven't been checked against measurements. In tests, a final mesh 1.6 times as dense moved 9 solution energies by 0.03 eV on average (0.9% of their size, and 0.06 eV at most). Cells of twice the size moved 15 solution energies by 0.05 eV on average (1.4% of their size, and 0.19 eV at most). VASP in our DFT code's place moved 9 solution energies by 0.01 eV on average (0.3% of their size, and 0.03 eV at most).", "host": {"name": "NiSi₂", "structure": "fluorite", "space_group": "Fm-3m (225)", "r²SCAN lattice constants, Å": [5.386, 5.386, 5.386], "r²SCAN bulk modulus, GPa": 161, "supercell": "192 sites, at least 15.23 Å from their images", "formation energy, eV per atom": {"r²SCAN": -0.35, "PBEsol": -0.45, "RPBE": -0.31, "optB86b-vdW": -0.33}, "r²SCAN mean Bader charges, e": {"Ni": -0.97, "Si": 0.49}, "r²SCAN chemical potentials, in eV from the pure elements'": {"Ni-rich (where Si vacancies cost nothing)": {"Ni": -0.71, "Si": -0.17}, "Si-rich": {"Ni": -1.05, "Si": 0.0}}}, "sites": {"on the Ni site": {"solution energy, eV": {"against pure Ni": {"r²SCAN": -0.26, "PBEsol": -0.47, "RPBE": -0.21, "optB86b-vdW": -0.36}, "Ni-rich (where Si vacancies cost nothing)": {"r²SCAN": -0.97, "PBEsol": -0.47, "RPBE": -0.21, "optB86b-vdW": -0.36}, "Si-rich": {"r²SCAN": -1.31, "PBEsol": -1.83, "RPBE": -1.15, "optB86b-vdW": -1.34}}, "agreement": "r²SCAN, PBEsol, RPBE and optB86b-vdW put its value against pure Ni from -0.47 to -0.21 eV, a spread of 100% of r²SCAN's value.", "in r²SCAN": {"guest's nearest atoms' distances, Å": {"Si": [2.3, 2.3, 2.3, 2.3, 2.3, 2.3, 2.3, 2.3]}, "guest's Bader charge, e": -0.43, "guest's Bader volume, Å³": 11.7, "guest's moment, μB": 0.0, "relaxation volume, Å³": -5.1, "those distances in the perfect crystal, Å": {"Si": [2.33, 2.33, 2.33, 2.33, 2.33, 2.33, 2.33, 2.33]}, "guest's distance from the site, Å": 0.0, "largest move of a host atom, Å": 0.03, "strain energy of the fixed cell, eV": 0.01, "atoms around the guest (x y z from it, Å)": "Si -1.33 -1.33 -1.33; Si 1.33 1.33 1.33; Si 1.33 1.33 -1.33; Si 1.33 -1.33 -1.33; Si -1.33 1.33 -1.33; Si 1.33 -1.33 1.33; Si -1.33 1.33 1.33; Si -1.33 -1.33 1.33"}}, "on the Si site": {"solution energy, eV": {"against pure Si": {"r²SCAN": -0.71, "PBEsol": 0.17, "RPBE": -0.17, "optB86b-vdW": -0.04}, "Ni-rich (where Si vacancies cost nothing)": {"r²SCAN": -0.88, "PBEsol": -0.51, "RPBE": -0.64, "optB86b-vdW": -0.53}, "Si-rich": {"r²SCAN": -0.71, "PBEsol": 0.17, "RPBE": -0.17, "optB86b-vdW": -0.04}}, "agreement": "r²SCAN, PBEsol, RPBE and optB86b-vdW put its value against pure Si from -0.71 to 0.17 eV, a spread of 124% of r²SCAN's value, and differ on its sign.", "in r²SCAN": {"guest's nearest atoms' distances, Å": {"Ni": [2.45, 2.45, 2.45, 2.45], "Si": [2.64, 2.64, 2.64, 2.65, 2.65, 2.65]}, "guest's Bader charge, e": 0.76, "guest's Bader volume, Å³": 11.2, "guest's moment, μB": 3.69, "relaxation volume, Å³": -0.7, "those distances in the perfect crystal, Å": {"Ni": [2.33, 2.33, 2.33, 2.33], "Si": [2.69, 2.69, 2.69, 2.69, 2.69, 2.69]}, "guest's distance from the site, Å": 0.0, "largest move of a host atom, Å": 0.12, "strain energy of the fixed cell, eV": 0.0, "atoms around the guest (x y z from it, Å)": "Ni -1.42 -1.42 -1.42; Ni -1.42 1.42 1.42; Ni 1.42 -1.41 1.42; Ni 1.42 1.42 -1.42; Si 0.00 0.00 -2.64; Si 0.00 -2.64 0.00; Si -2.64 0.00 0.00; Si 2.65 0.00 0.00; Si 0.00 0.00 2.65; Si 0.00 2.65 0.00"}}, "added, as an interstitial": {"solution energy, eV": {"r²SCAN": 0.42, "PBEsol": -0.02, "RPBE": 0.21, "optB86b-vdW": 0.18}, "agreement": "r²SCAN, PBEsol, RPBE and optB86b-vdW put it from -0.02 to 0.42 eV, a spread of 105% of r²SCAN's value, and differ on its sign.", "in r²SCAN": {"form": "The guest lies off the sites, 2.33 Å from the nearest.", "guest's nearest atoms' distances, Å": {"Si": [2.41, 2.41, 2.41, 2.41, 2.41, 2.41, 2.41, 2.41], "Ni": [2.74, 2.74, 2.74, 2.74, 2.74, 2.74]}, "guest's Bader charge, e": 0.24, "guest's Bader volume, Å³": 9.6, "guest's moment, μB": 1.63, "relaxation volume, Å³": 5.2, "atoms around the guest (x y z from it, Å)": "Si 1.39 -1.39 -1.39; Si -1.39 -1.39 -1.39; Si 1.39 -1.39 1.39; Si -1.39 -1.39 1.39; Si 1.39 1.39 -1.39; Si -1.39 1.39 -1.39; Si 1.39 1.39 1.39; Si -1.39 1.39 1.39; Ni 0.00 -2.74 0.00; Ni 2.74 0.00 0.00; Ni 0.00 0.00 -2.74; Ni 0.00 0.00 2.74; Ni -2.74 0.00 0.00; Ni 0.00 2.74 0.00", "strain energy of the fixed cell, eV": 0.01}}}, "compared": {"Ni-rich (where Si vacancies cost nothing)": {"lowest of these sites": {"r²SCAN": "Ni site", "PBEsol": "Si site", "RPBE": "Si site", "optB86b-vdW": "Si site"}, "each route's highest saddle over the guest on its lowest site, eV": {"as an interstitial": {"r²SCAN": 5.07, "PBEsol": 4.35, "RPBE": 4.16, "optB86b-vdW": 4.29}}}, "Si-rich": {"lowest of these sites": {"r²SCAN": "Ni site", "PBEsol": "Ni site", "RPBE": "Ni site", "optB86b-vdW": "Ni site"}, "each route's highest saddle over the guest on its lowest site, eV": {"as an interstitial": {"r²SCAN": 5.4, "PBEsol": 5.67, "RPBE": 4.67, "optB86b-vdW": 5.1}}}}, "run_times": ["r²SCAN relaxation of the perfect supercell, in our DFT code (192 atoms): 103 s on 16 vCPUs (AMD EPYC).", "r²SCAN single points at the full cutoff, on the fine mesh with a search for lower electronic states, and on the coarse mesh, in our DFT code, 5 runs (192 to 193 atoms): 54 to 73 s each on one H100.", "single points in PBEsol, RPBE, optB86b-vdW, in our DFT code, 4 runs (192 to 193 atoms): 13 to 91 s each on one H100.", "relaxations of a reference crystal or molecule in each functional, in our DFT code, 8 runs (1 to 8 atoms): 6 to 33 s each on 8 vCPUs (AMD EPYC).", "a search for single sites' forms with the learned potential PET-MAD-S 1.6, which only proposes structures, 2 runs (192 atoms): 132 to 160 s each on 8 vCPUs (Intel Xeon).", "r²SCAN relaxations of one site, in our DFT code, 2 runs (192 atoms): 367 to 616 s each on 8 vCPUs (AMD EPYC 9755).", "a search for forms and paths with the learned potential PET-MAD-S 1.6, which only proposes structures, 2 runs (193 atoms): 6,215 to 11,703 s each on 16 vCPUs (AMD EPYC, Intel Xeon).", "a stretch of the search for the lowest path, which is many r²SCAN relaxations and elastic bands, in our DFT code, 2 runs (193 atoms): 581 to 1,071 s each on one H100.", "a search for forms and paths with the learned potential PET-OMat-S 1.0, which only proposes structures (193 atoms): 2,288 s on 8 vCPUs (Intel Xeon)."]}